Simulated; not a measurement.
{"formula": "K2PdRh2O6", "space_group": "C2/m", "property": "spin–orbit splittings at the band edges", "method": {"name": "r²SCAN with spin–orbit coupling", "program": "dft", "known_error": "In our tests on 11 semiconductors with no atom heavier than tellurium, r²SCAN's split-off energies were typically 5% under the measured ones (in Carrier and Wei, arXiv:cond-mat/0403409), while its gaps are usually too narrow, and its spin splittings have had only one test against measurement (Sakano et al., arXiv:1205.3005)."}, "notes": ["The bands, and so the gap, were made self-consistent with spin–orbit coupling, with no atom moved.", "The crystal has an inversion, which with time reversal keeps every level twofold, so no band's spins are split.", "Coordinates of k are in the reciprocal axes of the conventional cell."], "caution": "The crystal's structure or ground state is in some doubt; see the notes after the results.", "values": {"r²SCAN_gap_without_the_coupling_eV": 1.06, "r²SCAN_gap_with_the_coupling_eV": 1.05, "valence_top_at": "near k = (0.23, 0, −0.57)", "conduction_bottom_at": "near k = (0.16, 1, 0.3)", "valence_spin_splitting_meV": 0, "valence_spin_splitting_coefficient_α_eV_Å": 0, "conduction_spin_splitting_meV": 0, "conduction_spin_splitting_coefficient_α_eV_Å": 0}, "structure": {"cell": {"a": 5.376, "b": 9.322, "c": 6.233, "beta": 107.04}, "sites": [["K", "4g", 0, 0.1681, 0], ["Pd", "2c", 0, 0, 0.5], ["Rh", "4h", 0, 0.3337, 0.5], ["O", "4i", 0.2753, 0, 0.3324], ["O", "8j", 0.2226, 0.166, 0.6667]], "relaxed_in": "r²SCAN", "starting_structure": "a guess, made by putting other elements into another crystal's structure, and relaxing or resizing it with learned potentials"}, "ground_state": {"method": "r²SCAN", "program": "dft", "energy_above_hull_meV_per_atom": 0, "magnetic_order": "none"}, "notes_on_the_results": {"notes": ["Without the coupling, neither edge is a threefold level that lies clear of the other bands, so no split-off energy is given.", "The remaining notes are on the crystal's structure and ground state.", "In our tests on compounds of Rh, Ir, Pd, Pt or Au with oxygen or a halogen, so narrow a gap in r²SCAN was typically 45 to 65% narrower than HSE06's, which may itself be too wide."]}, "run_times": {"this_property": ["r²SCAN+SOC single point with band energies (11 atoms, 80 k-points, with a search for the band edges over many further k-points): 22 s on 16 vCPUs (Intel Xeon)."]}}